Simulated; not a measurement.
{"formula": "Y(SeO4)F", "space_group": "C2/m", "property": "vacancy", "of": {"defect": "O vacancy", "site": ["O", "4i", 0.2392, 0, 0.4824], "charge": 0}, "method": {"name": "r²SCAN supercell, relaxed in a fixed cell", "program": "dft", "known_error": "In 25 pure metals the vacancy's energy was 0.3 eV from the measured one on average and up to 1.1 eV off, and O's in twelve oxides 0.8 eV and up to 1.9; no alloy or metallic compound was checked, and of magnetic compounds only two oxides, whose O vacancies were 0.3 and 0.9 eV too high."}, "notes": ["It is in a supercell of 112 atoms that repeats every 12.0 Å.", "In the compound the chemical potential of O is at most its element's, and wherever it is lower, the vacancy costs less by as much.", "Only the neutral defect was calculated, though in a crystal with a gap a charged one may cost less.", "An element's sites are numbered in the order in which the structure lists them.", "The remaining notes are on the crystal's structure and ground state.", "The gap in r²SCAN is typically 20 to 30% too narrow, by our tests."], "structure": {"cell": {"a": 9.065, "b": 7.114, "c": 6.657, "beta": 106.1}, "sites": [["Y", "4i", 0.2053, 0, 0.1199], ["Se", "4i", 0.35, 0, 0.7188], ["O", "4i", 0.2392, 0, 0.4824], ["O", "4i", 0.469, 0, 0.2686], ["O", "8j", 0.1922, 0.3228, 0.1438], ["F", "4i", 0.0226, 0, 0.8258]], "relaxed_in": "r²SCAN", "starting_structure": "a calculated one from the Alexandria database"}, "values": {"formation_energy_with_its_atom_put_in_its_element_eV": 0.81, "the_same_with_no_atom_moved_eV": 1.36, "element_as": "O₂ molecules", "change_of_net_moment_muB": 0.0}, "ground_state": {"method": "r²SCAN", "program": "dft", "energy_above_hull_meV_per_atom": 0, "magnetic_order": "none"}, "notes_on_the_results": {"notes": ["Of the sites that DFT relaxed, the cheapest is O1.", "Relaxing moves the nearest atom, Se, by 0.11 Å inwards.", "The crystal's gap in r²SCAN is 5.06 eV, and the vacancy leaves 2.0 electrons in it, about 0.6 eV above the valence band. Further filled levels lie up to about 0.2 eV above the valence band.", "A learned potential (PET-OMat) gave DFT its first guesses, and found no other low minimum by pushing the atoms around this vacancy. Also relaxed: O2, 0.16 eV higher (its largest move is O's 0.21 Å and its highest filled level lies about 0.8 eV above the valence band); O3, 0.89 eV higher (its largest move is F's 0.26 Å and its highest filled level lies about 1.0 eV above the valence band)."]}, "run_times": {"this_property": ["The learned potential PET-OMat, relaxations of a supercell with a vacancy (111 atoms, 3 defect positions): 4.2 min on 16 vCPUs (AMD EPYC).", "r²SCAN relaxation in a fixed cell, 4 runs (4 k-points): from 29 s (111 atoms, 5 steps) to 39 s (111 atoms, 6 steps) on 16 vCPUs (AMD EPYC), summing to 2.2 min.", "r²SCAN single point, 10 runs (111 atoms): from 19 s (4 k-points) to 51 s (12 k-points) on 16 vCPUs (AMD EPYC), summing to 5.7 min.", "r²SCAN single point, 2 runs (14 atoms): 8 s (32 k-points) and 12 s (96 k-points) on 4 vCPUs (AMD EPYC).", "Together these used 3.2 vCPU-hours.", "Its runs, timed or not, include those on the perfect crystal, but not any shared ones behind its element's energy."]}}